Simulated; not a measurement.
{"formula": "Ca2NiRhO6", "space_group": "C2/m", "property": "effective masses", "method": {"name": "r²SCAN+U without spin–orbit coupling or phonons, as the bare bands' conductivity masses, averaged over each edge's carriers at 300 K", "program": "The DFT code and BoltzTraP2 26.3.1"}, "notes": ["A carrier's mass is the harmonic mean over directions.", "The distance to the next band is the least at one k-point, among the states within 0.1 eV of the edge.", "The moments are held in their order, which a real crystal may have lost at 300 K. Another order, even of nearly the same energy, can halve or double a heavy mass.", "These masses can depend strongly on the U, and with the same U two codes differed by a quarter in one of our tests. Real carriers in such a crystal may hop as small polarons, which are left out.", "The remaining notes are on the crystal's structure and ground state.", "r²SCAN+U can choose the wrong magnetic order, or give one to a crystal that really has none."], "caution": "Some of these results are doubtful; see the notes after them.", "values": {"electron_mass_mₑ": 2.0, "electron_masses_by_direction_mₑ": {"along b": 0.76, "at 4° from a": 7.1, "at 4° from the normal to the ab plane": 49}, "electron_density_of_states_mass_mₑ": 3.6, "effective_density_of_conduction_states_at_300_K_per_cm3": 1.7e+20, "distance_to_the_next_conduction_band_of_its_spin_eV": 0.18, "hole_mass_mₑ": 6.6, "hole_masses_by_direction_mₑ": {"at 15° from the normal to the bc plane": 4.2, "along b": 7.0, "at 15° from c": 13}, "hole_density_of_states_mass_mₑ": 10, "effective_density_of_valence_states_at_300_K_per_cm3": 8.2e+20, "distance_to_the_next_valence_band_of_its_spin_eV": 0.0}, "structure": {"cell": {"a": 9.334, "b": 5.391, "c": 5.475, "beta": 125.25}, "sites": [["Ca", "4i", 0.25, 0, 0.7354], ["Ni", "2a", 0, 0, 0], ["Rh", "2d", 0, 0.5, 0.5], ["O", "4i", 0.2575, 0, 0.1607], ["O", "8j", 0.0537, 0.2527, 0.3109]], "relaxed_in": "r²SCAN+U (U = 2.4 eV on Ni)", "starting_structure": "a calculated one from the Alexandria database"}, "ground_state": {"method": "r²SCAN+U", "program": "dft", "energy_above_hull_meV_per_atom": 47, "magnetic_order": "antiferromagnetic"}, "notes_on_the_results": {"notes": ["The gap of these bands, 0.35 eV, is well under HSE06's, 1.01, but HSE06 can overstate the gaps of such compounds, so either may be the nearer.", "The real crystal may be a metal, without these band edges.", "The magnetic cell is twice as large as the crystal's primitive cell. That folds the bands, so the next band can be the same one, brought from another wavevector.", "The remaining notes are on the crystal's structure and ground state.", "Another structure of this formula, one from Alexandria in space group P2_1/c, lies 24 meV per atom below the crystal.", "In its magnetic order, a distortion shifts atoms by up to 0.03 Å, which is averaged out in the structure that is given.", "The crystal has moments on Rh, which has no U, and in our tests on such compounds the gap in r²SCAN+U was typically a third of HSE06's.", "The ground state leaves out spin–orbit coupling, which is strong on Rh, and can change or remove the moments, and with them the order and any gap."], "on_the_method": {"known_error": "We have no test on magnets or on bands as narrow as its holes', whose masses depend strongly on the functional and the U, and whose real carriers often hop as small polarons."}}, "run_times": {"this_property": ["r²SCAN+U single point with band energies, 6 runs (20 atoms, 196 k-points, spin-polarised): from 24 s (bands at 1 k-point) to 1.8 min (bands at 320 k-points) on 16 vCPUs (AMD EPYC), summing to 6.6 min.", "BoltzTraP2, band interpolation and Boltzmann transport (20 atoms, 16 bands, 580 irreducible k-points): 12 s on 4 vCPUs (AMD EPYC).", "Together these used 1.8 vCPU-hours."]}}